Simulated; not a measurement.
{"material": "amorphous SiO₂/largely crystalline HfO₂ with an oxide layer of 50% Mo and 50% Yb", "family": "dipole layers between amorphous silica and largely crystalline hafnia", "design": {"dopant": "Yb", "codopant": "Mo", "share": 50}, "added_cations_1e14_per_cm2": {"Mo": 3.63, "Yb": 3.63}, "method": "Learned potentials made this structure. NEP89 quenched the two films, and PET-MAD relaxed them, and then, with every mass set to 25 u, melted the middle of the stack at 5000 K, held it at 3200 K for 4.5 ps, cooled it to 1400 K in 9 ps and then to 100 K, and relaxed it. r²SCAN in VASP at 420 eV (PAW, Γ point, dipole correction) then relaxed it for up to 12 steps, towards 0.12 eV/Å. Atoms tagged 0 stayed where the potentials put them, and those tagged 2 moved as one body. A threshold shift is the vacuum step of a blank, which is the same stack with a layer of HfO₂, less this stack's. The learned potential is poor for open 4f shells, so it melted Lu in place of Yb, and only the DFT relaxation tells the two apart. There Yb is trivalent, with its 4f electrons held in the core, so their levels are left out of the gap. Our DFT code has no PAW file of Eu, Gd or Yb with 4f in the core, so VASP calculated these cells. The undoped ones are our DFT code's.", "check_against_measurements": "This method missed its check: for six elements, differences between mean shifts were 0.32 V off, where 0.25 was allowed and predicting no change gives 0.44. That supports a large change's direction, and not its size. The other quantities are unchecked. No measured shift was compared for Mo. No measured shift was compared for Yb.", "limits": "There is no silicon channel, gate metal or fixed charge, and the layer was put at the interface by hand. The potentials have no explicit long-range electrostatics. PET-MAD's energies favour large dipoles more than r²SCAN's do, so it probably exaggerates differences between layers. The slab's free faces can set its gap. The melt's height is fixed by an assumed volume for each oxide, which the added thickness mostly repeats.", "note": "This is one small glass. Its step scatters from glass to glass by 0.6 to 1.2 V, depending on the layer, so only the mean of many is a prediction. A state's shares are of its weight inside VASP's PAW spheres, and another division would give other shares.", "zero_of_the_shifts": "The blank only adds HfO₂ to HfO₂, which should shift nothing, yet its vacuum step lies 0.26 ± 0.05 V from that of the stack with no layer, for an unknown cause. So the zero of these shifts is unsure by about that much, and those from the blank were mostly more negative than the measured ones. This layer's mean shift is negative from the blank and positive from the stack with no layer, so the calculation doesn't show which way it moves a threshold.", "threshold_shift_of_all_cells_V": {"mean": -0.118, "standard_error": 0.078, "cells": 128, "mean_from_the_stack_with_no_layer": 0.147}, "r2SCAN": {"vacuum_step_hafnia_less_silica_eV": -1.552, "slab_gap_eV": 2.004, "highest_filled_state_shares": {"O": 0.9, "Si": 0.0, "Hf": 0.03, "Yb": 0.06, "Mo": 0.01}, "lowest_empty_state_shares": {"O": 0.23, "Si": 0.0, "Hf": 0.08, "Yb": 0.01, "Mo": 0.68}, "threshold_shift_V": 0.276, "largest_force_left_eV_per_angstrom": 0.11, "dopants": {"Mo": {"effective_coordination_number": 4.22, "oxygen_bond_angstrom": 1.814, "share_of_its_oxygens_on_Si": 0.11, "share_of_its_oxygens_on_Hf": 0.56}, "Yb": {"effective_coordination_number": 5.8, "oxygen_bond_angstrom": 2.219, "share_of_its_oxygens_on_Si": 0.45, "share_of_its_oxygens_on_Hf": 0.5}}, "Si_O_Si_bridges": 44, "oxygens_on_one_Si": 8, "O_O_bonds": 0}, "structure_from_the_learned_potentials": {"cell_angstrom": [10.5, 10.5, 30.0], "elements": "O O O O O O Si O Si Si Si O O O O O Si Si Si O O O O O O Si Si Si O O O Si O O O O Si O O O O Si O O O O Si Si O O Si Si O O Si O O O O O Si Si Si Si O O O Si O O O Si O O Hf O O Hf Hf Hf O O O Hf O O O O Hf O O O Hf O O Hf O O O O Hf O Hf O O Hf O O O O O O Hf Hf Hf O Hf Hf O O O Hf Hf O Hf O O O Hf O Hf O O O O O O O O Hf Hf O O Hf O Yb O O O O O O O O Mo Yb Yb Mo O O O Yb Mo Mo O O O O O O", "tags": "01000110010010111010110110011101111010000110111101110000110000011010101022221112112112212212212122211122122221112211111112221112121121212122221111111111111111111111111111", "positions_angstrom": [[2.609, 7.785, 8.237], [4.687, 4.217, 16.26], [5.663, 5.964, 8.454], [4.306, 8.141, 6.289], [8.296, 1.01, 6.125], [5.436, 5.614, 14.25], [8.103, 0.515, 11.356], [8.242, 5.737, 7.449], [5.286, 4.387, 8.388], [0.127, 5.834, 11.069], [10.488, 8.053, 6.403], [6.395, 3.799, 7.378], [3.49, 2.559, 11.762], [2.153, 3.563, 5.669], [9.032, 9.645, 15.325], [1.127, 9.693, 9.562], [3.722, 3.9, 10.859], [8.825, 5.439, 5.962], [1.236, 8.102, 9.115], [3.838, 4.085, 7.726], [4.65, 1.165, 10.036], [3.998, 5.098, 11.92], [0.274, 1.742, 5.959], [7.74, 2.014, 11.952], [6.73, 2.149, 16.922], [6.728, 1.001, 6.456], [0.624, 3.317, 6.203], [7.69, 6.681, 11.274], [7.857, 6.687, 9.669], [9.53, 0.43, 10.673], [6.477, 1.127, 8.084], [5.712, 0.304, 9.219], [9.213, 6.298, 11.714], [6.854, 10.448, 10.393], [5.507, 1.109, 12.697], [6.797, 8.0, 7.473], [0.977, 3.559, 9.349], [1.538, 8.068, 5.885], [9.853, 0.628, 8.153], [2.889, 5.972, 6.214], [6.051, 10.086, 6.032], [5.181, 5.934, 12.643], [0.929, 1.96, 9.726], [4.785, 4.361, 5.309], [3.707, 10.142, 11.907], [2.406, 4.096, 9.932], [4.185, 1.112, 11.612], [0.174, 0.527, 9.533], [9.567, 6.902, 5.665], [10.411, 4.561, 10.065], [7.858, 10.083, 14.318], [5.88, 4.334, 15.198], [9.976, 4.324, 5.633], [4.895, 9.647, 8.353], [7.15, 6.618, 8.266], [6.222, 2.207, 5.472], [2.128, 10.259, 16.222], [0.965, 5.23, 12.332], [7.487, 4.775, 5.2], [0.604, 3.731, 7.757], [3.409, 4.463, 6.192], [5.507, 8.925, 7.035], [6.265, 3.812, 5.758], [6.761, 1.989, 13.276], [6.574, 5.617, 11.857], [0.049, 7.833, 8.055], [5.058, 3.845, 9.899], [2.859, 7.511, 6.653], [0.956, 7.07, 10.349], [9.984, 9.557, 6.054], [8.107, 10.079, 12.688], [9.77, 0.587, 6.546], [8.858, 3.624, 22.786], [1.865, 8.875, 22.793], [7.108, 10.288, 23.272], [3.608, 1.229, 24.8], [0.33, 4.418, 20.958], [6.247, 1.503, 18.611], [0.92, 2.352, 21.213], [5.36, 2.376, 24.374], [5.143, 10.172, 19.288], [3.651, 4.883, 21.164], [3.614, 8.92, 24.752], [8.798, 0.3, 20.181], [4.593, 9.168, 16.661], [1.861, 6.153, 22.984], [7.111, 6.479, 24.796], [7.287, 10.353, 21.244], [7.11, 5.038, 23.27], [1.861, 3.625, 22.789], [3.278, 6.91, 16.305], [5.363, 3.622, 22.787], [3.61, 10.288, 23.275], [2.125, 3.986, 14.641], [8.86, 8.873, 22.79], [7.662, 5.688, 17.701], [0.112, 6.479, 24.798], [5.359, 0.901, 22.986], [7.11, 1.23, 24.796], [4.689, 7.46, 12.933], [1.99, 5.925, 20.292], [4.012, 1.308, 17.781], [8.859, 2.376, 24.371], [3.612, 3.671, 24.746], [2.718, 5.056, 18.698], [1.862, 7.624, 24.376], [1.861, 0.903, 22.985], [0.11, 1.231, 24.798], [3.612, 6.477, 24.796], [7.118, 2.636, 20.054], [6.774, 7.916, 20.147], [2.126, 2.106, 19.787], [0.11, 10.29, 23.274], [3.611, 5.038, 23.27], [8.768, 7.539, 20.788], [7.69, 0.118, 18.523], [5.428, 3.982, 20.608], [2.744, 8.534, 17.357], [7.136, 4.92, 21.232], [2.224, 10.02, 18.912], [3.434, 10.145, 21.112], [5.361, 7.625, 24.372], [1.86, 2.376, 24.374], [0.11, 8.921, 24.749], [4.845, 8.527, 20.606], [3.106, 7.533, 21.02], [8.585, 3.851, 18.216], [8.86, 0.9, 22.983], [1.443, 8.842, 20.569], [5.359, 8.873, 22.787], [4.249, 5.627, 17.618], [4.391, 7.684, 18.77], [5.361, 6.15, 22.981], [7.585, 1.224, 14.488], [7.108, 8.922, 24.746], [4.664, 2.161, 20.1], [7.11, 3.672, 24.748], [6.003, 6.74, 16.877], [0.107, 3.672, 24.745], [0.11, 5.04, 23.271], [8.861, 7.625, 24.375], [8.861, 6.152, 22.984], [0.356, 0.174, 21.197], [8.722, 4.0, 20.198], [10.211, 1.319, 16.613], [6.298, 8.716, 17.952], [6.171, 3.285, 13.973], [7.092, 8.077, 11.62], [7.302, 4.605, 15.93], [8.681, 7.192, 14.535], [0.318, 7.175, 21.139], [9.62, 8.996, 19.819], [1.664, 7.552, 18.948], [0.555, 0.464, 14.077], [3.457, 0.869, 19.339], [5.017, 7.684, 15.194], [8.611, 2.828, 16.301], [0.726, 4.785, 14.15], [8.243, 7.755, 17.287], [8.738, 6.01, 19.531], [5.828, 4.932, 18.841], [5.653, 9.257, 12.391], [0.431, 10.476, 15.688], [9.553, 7.352, 15.984], [0.507, 8.518, 16.38], [9.706, 2.18, 20.237], [9.845, 3.771, 14.61], [6.472, 9.239, 14.462], [9.538, 5.735, 16.76], [0.664, 6.342, 14.985]]}, "structure_after_r2SCAN": {"cell_angstrom": [10.5, 10.5, 30.0], "elements": "O O O O O O Si O Si Si Si O O O O O Si Si Si O O O O O O Si Si Si O O O Si O O O O Si O O O O Si O O O O Si Si O O Si Si O O Si O O O O O Si Si Si Si O O O Si O O O Si O O Hf O O Hf Hf Hf O O O Hf O O O O Hf O O O Hf O O Hf O O O O Hf O Hf O O Hf O O O O O O Hf Hf Hf O Hf Hf O O O Hf Hf O Hf O O O Hf O Hf O O O O O O O O Hf Hf O O Hf O Yb O O O O O O O O Mo Yb Yb Mo O O O Yb Mo Mo O O O O O O", "tags": "01000110010010111010110110011101111010000110111101110000110000011010101022221112112112212212212122211122122221112211111112221112121121212122221111111111111111111111111111", "positions_angstrom": [[2.609, 7.785, 8.237], [4.496, 4.256, 16.187], [5.663, 5.964, 8.454], [4.306, 8.141, 6.289], [8.296, 1.01, 6.125], [5.29, 5.654, 14.211], [8.055, 0.547, 11.368], [8.242, 5.737, 7.449], [5.286, 4.387, 8.388], [0.111, 5.835, 11.07], [10.488, 8.053, 6.403], [6.395, 3.799, 7.378], [3.452, 2.573, 11.746], [2.153, 3.563, 5.669], [8.853, 9.68, 15.354], [1.093, 9.687, 9.585], [3.696, 3.905, 10.833], [8.825, 5.439, 5.962], [1.232, 8.101, 9.123], [3.838, 4.085, 7.726], [4.603, 1.191, 9.994], [3.96, 5.126, 11.867], [0.274, 1.742, 5.959], [7.69, 2.053, 11.955], [6.5, 2.242, 16.85], [6.728, 1.001, 6.456], [0.624, 3.317, 6.203], [7.684, 6.699, 11.282], [7.843, 6.689, 9.677], [9.476, 0.423, 10.678], [6.477, 1.127, 8.084], [5.683, 0.323, 9.209], [9.201, 6.303, 11.725], [6.806, 10.476, 10.403], [5.448, 1.12, 12.642], [6.797, 8.0, 7.473], [0.945, 3.555, 9.352], [1.538, 8.068, 5.885], [9.853, 0.628, 8.153], [2.889, 5.972, 6.214], [6.051, 10.086, 6.032], [5.129, 5.97, 12.595], [0.882, 1.963, 9.752], [4.785, 4.361, 5.309], [3.659, 10.14, 11.836], [2.382, 4.094, 9.906], [4.127, 1.12, 11.568], [0.14, 0.523, 9.553], [9.567, 6.902, 5.665], [10.383, 4.566, 10.065], [7.7, 10.126, 14.328], [5.707, 4.36, 15.146], [9.976, 4.324, 5.633], [4.895, 9.647, 8.353], [7.15, 6.618, 8.266], [6.222, 2.207, 5.472], [1.951, 10.311, 16.208], [0.931, 5.222, 12.346], [7.487, 4.775, 5.2], [0.604, 3.731, 7.757], [3.409, 4.463, 6.192], [5.507, 8.925, 7.035], [6.265, 3.812, 5.758], [6.663, 2.029, 13.245], [6.548, 5.652, 11.862], [0.049, 7.833, 8.055], [5.05, 3.84, 9.897], [2.859, 7.511, 6.653], [0.952, 7.059, 10.352], [9.984, 9.557, 6.054], [8.013, 10.128, 12.712], [9.77, 0.587, 6.546], [8.479, 3.626, 22.692], [1.486, 8.877, 22.699], [6.73, 10.291, 23.178], [3.23, 1.231, 24.706], [-0.032, 4.423, 20.876], [5.895, 1.562, 18.473], [0.558, 2.348, 21.131], [4.981, 2.378, 24.28], [4.805, 10.17, 19.239], [3.29, 4.904, 21.085], [3.235, 8.922, 24.657], [8.409, 0.335, 20.108], [4.378, 9.182, 16.596], [1.482, 6.155, 22.89], [6.732, 6.482, 24.702], [6.905, 10.351, 21.162], [6.731, 5.041, 23.176], [1.482, 3.627, 22.695], [3.05, 6.958, 16.225], [4.984, 3.624, 22.693], [3.231, 10.29, 23.181], [1.967, 4.146, 14.792], [8.481, 8.875, 22.696], [7.418, 5.744, 17.638], [-0.267, 6.481, 24.704], [4.98, 0.904, 22.892], [6.732, 1.232, 24.702], [4.641, 7.501, 12.85], [1.657, 5.944, 20.179], [3.76, 1.346, 17.74], [8.48, 2.378, 24.277], [3.233, 3.673, 24.651], [2.434, 5.114, 18.6], [1.484, 7.626, 24.282], [1.482, 0.905, 22.891], [-0.269, 1.233, 24.704], [3.233, 6.48, 24.702], [6.764, 2.663, 19.924], [6.41, 7.913, 20.094], [1.782, 2.077, 19.745], [-0.269, 10.292, 23.18], [3.232, 5.041, 23.176], [8.418, 7.584, 20.725], [7.316, 0.164, 18.447], [5.069, 4.011, 20.521], [2.517, 8.553, 17.3], [6.767, 4.906, 21.162], [1.913, 10.051, 18.852], [3.1, 10.155, 21.059], [4.982, 7.627, 24.278], [1.482, 2.378, 24.28], [-0.269, 8.923, 24.655], [4.5, 8.538, 20.538], [2.755, 7.55, 20.93], [8.327, 3.901, 18.157], [8.481, 0.902, 22.889], [1.104, 8.855, 20.48], [4.98, 8.875, 22.693], [3.987, 5.648, 17.528], [4.065, 7.717, 18.688], [4.982, 6.153, 22.887], [7.455, 1.273, 14.492], [6.729, 8.924, 24.652], [4.318, 2.186, 20.065], [6.732, 3.675, 24.654], [5.748, 6.761, 16.845], [-0.272, 3.674, 24.651], [-0.269, 5.042, 23.177], [8.482, 7.627, 24.281], [8.482, 6.154, 22.89], [-0.024, 0.169, 21.118], [8.368, 4.014, 20.128], [10.01, 1.37, 16.597], [6.014, 8.74, 17.922], [6.033, 3.321, 13.918], [7.108, 8.107, 11.625], [7.125, 4.656, 15.876], [8.434, 7.273, 14.514], [-0.034, 7.219, 21.027], [9.2, 9.036, 19.724], [1.349, 7.592, 18.868], [0.37, 0.469, 14.057], [3.163, 0.869, 19.294], [4.802, 7.715, 15.124], [8.421, 2.883, 16.259], [0.57, 4.858, 14.162], [7.963, 7.821, 17.25], [8.371, 6.027, 19.506], [5.495, 4.938, 18.777], [5.622, 9.28, 12.32], [0.25, 10.522, 15.683], [9.311, 7.452, 15.963], [0.321, 8.577, 16.354], [9.333, 2.192, 20.197], [9.688, 3.824, 14.602], [6.313, 9.287, 14.434], [9.301, 5.841, 16.76], [0.392, 6.444, 14.923]]}, "run_times": ["melt and quench of 2 cells with the learned potential PET-MAD, 64 runs (170 atoms): 2,215 to 4,688 s each on 4 vCPUs (AMD EPYC, Intel Xeon).", "r²SCAN relaxation in VASP, 128 runs (170 atoms): 1,305 to 7,396 s each on 16 vCPUs (AMD EPYC, Intel Xeon).", "HSE06 single point in VASP, 4 runs (170 atoms): 1,923 to 3,424 s each on 16 vCPUs (AMD EPYC, Intel Xeon)."]}